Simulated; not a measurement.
{"formula": "Sc4RuBi", "space_group": "C2/c", "property": "relaxed structure and formation energy", "method": {"name": "r²SCAN", "program": "our DFT code", "known_error": "On alloys and other crystals with few anions or none in our tests, it missed measured formation enthalpies by 0.05 eV per atom and volumes by 1.5% on average. Its competing phases and elements may have used any of our builds. Put on one zero, their energies agreed within 0.13 meV per atom in nine of ten, but about one magnetic run in fifty ended in another state."}, "notes": ["A learned potential took the relaxation's first steps, and DFT finished it. No distortion of lower symmetry was looked for, except any that an order of spins or orbitals brings, so the crystal may be unstable against one.", "The values with spin–orbit coupling rest on a further run, with no atom moved and the spins started along c. All the others leave it out. In our tests on six compounds, our DFT code and VASP differed by 0.01 eV per atom on average in the coupling's effect on the formation energy.", "The hull is built from a list of measured and predicted phases of these elements, in the same method. Most of those were relaxed by a learned potential and then loosely by DFT, which in a few left the potential's cell as it was.", "In our tests the cohesive energies of 22 transition metals missed by 0.4 eV per atom on average, and a compound carries its elements' errors in proportion.", "Without spin–orbit coupling, which lowers free atoms of Tl, Pb, Bi and Po, the cohesive energy is too high.", "The states at the Fermi level are averaged over about 0.1 eV.", "A label such as Sc1 counts that element's sites, in the structure's order.", "The formation energy is relative to hcp Sc (ferromagnetic in r²SCAN, unlike the real metal; the moments lower that metal by about 40 meV per Sc atom), hcp Ru and rhombohedral Bi.", "Our list of phases has no other structure of this formula, so none was compared."], "caution": "Some of these results are doubtful; see the notes after them.", "values": {"formation_energy_eV_per_atom": -0.525, "energy_above_hull_meV_per_atom": 58, "cohesive_energy_eV_per_atom": 4.64, "band_gap_eV": 0.0, "states_at_fermi_level_per_eV_per_atom": 0.75, "unenhanced_sommerfeld_coefficient_mJ_per_K2_per_mol_of_atoms": 1.77, "density_g_per_cm3": 5.73, "volume_Å3_per_atom": 23.65, "magnetic_order": "ferromagnetic", "kind_of_order_is_decided_in_this_method": false, "net_moment_μB_per_formula_unit": 0.89, "formation_energy_with_spin_orbit_eV_per_atom": -0.51, "band_gap_with_spin_orbit_eV": 0.0, "states_at_fermi_level_with_spin_orbit_per_eV_per_atom": 0.78, "dimensions_of_bonding": 3, "is_polar": false, "nearest_neighbours_Å": {"Sc–Ru": 2.67, "Sc–Bi": 3.08}, "neighbours": {"Sc1": "2 Ru at 2.68 and 2.70 Å (65° apart), 2 Bi at 3.09 Å and 8 Sc at 3.18 to 3.62 Å", "Sc2": "2 Ru at 2.67 and 2.75 Å (65° apart), 3 Bi (1 at 3.08, 1 at 3.28 and 1 at 3.68 Å) and 8 Sc at 3.18 to 3.62 Å", "Ru": "8 Sc at 2.67 to 2.75 Å and 2 Ru at 2.91 Å", "Bi": "10 Sc (8 at 3.08 to 3.28 and 2 at 3.68 Å)"}, "lowest_mixture_of_other_formulas": [{"formula": "Sc2Bi", "space_group": "P4/nmm", "share_of_atoms": 0.5, "formation_energy_eV_per_atom": -0.66, "structure_is_by_analogy": true}, {"formula": "Sc2Ru", "space_group": "I4/mmm", "share_of_atoms": 0.5, "formation_energy_eV_per_atom": -0.506, "structure_is_from": "OQMD"}], "energy_above_that_mixture_meV_per_atom": 58}, "structure": {"cell": {"a": 8.51, "b": 12.591, "c": 5.822, "beta": 114.49}, "sites": [["Sc", "8f", 0.1081, 0.167, 0.0693], ["Sc", "8f", 0.2283, 0.4285, 0.3476], ["Ru", "4e", 0, 0.0002, 0.25], ["Bi", "4e", 0, 0.6283, 0.25]], "relaxed_in": "r²SCAN", "before_relaxation": {"source": "a calculated one from the Alexandria database", "space_group": "C2/c", "cell": {"a": 8.482, "b": 12.57, "c": 5.805, "beta": 113.05}, "sites": [["Sc", "8f", 0.1085, 0.1668, 0.0663], ["Sc", "8f", 0.2268, 0.4265, 0.3539], ["Ru", "4e", 0, 0.0002, 0.25], ["Bi", "4e", 0, 0.6279, 0.25]]}}, "notes_on_the_results": {"notes": ["In a separate calculation of its elastic constants at 0 K, a strain lowered the structure's energy, so it came out mechanically unstable. These values are for it undistorted.", "The magnetic order is undecided, since the lowest states are too close to rank with confidence. DFT often gives a metal weak moments that the real one lacks, so this one's may not be real."]}, "run_times": {"relaxation_and_ground_state": ["The learned potential PET-MAD, first guess at the structure, which DFT may not use (12 atoms): 12 s on 4 vCPUs (AMD EPYC).", "Our DFT code, r²SCAN single point, 2 runs (12 atoms): 16 s (128 k-points, light settings) and 26 s (36 k-points, spin-polarised) on 4 vCPUs (AMD EPYC).", "Our DFT code, r²SCAN single point, 10 runs (12 atoms): from 16 s to 56 s (both of those: 128 k-points, spin-polarised, light settings) on 16 vCPUs (AMD EPYC), summing to 4.5 min.", "Our DFT code, r²SCAN relaxation, 3 runs (12 atoms, 6 steps): from 20 s (175 k-points) to 57 s (175 k-points, spin-polarised) on 16 vCPUs (AMD EPYC), summing to 1.8 min.", "Our DFT code, r²SCAN single point with band energies (12 atoms, 320 k-points, bands at 222 k-points, spin-polarised): 65 s on 16 vCPUs (AMD EPYC).", "Our DFT code, r²SCAN single point with density of states (12 atoms, 75 k-points, 600-point k-mesh for the density of states, spin-polarised): 34 s on 16 vCPUs (AMD EPYC).", "Our DFT code, r²SCAN+SOC single point with density of states (12 atoms, 75 k-points, 600-point k-mesh for the density of states): 2.1 min on 16 vCPUs (AMD EPYC).", "Together these used 2.7 vCPU-hours."]}}